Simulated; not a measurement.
{"formula": "Nd5Co21B4", "space_group": "P6/mmm", "property": "orbital make-up of the electronic states", "method": {"name": "r²SCAN, with Löwdin's projections of the states", "program": "our DFT code", "known_error": "In our tests on 61 crystals, our DFT code and VASP agreed within 0.05 eV on a centre and 1 point on a share nine times in ten, but another choice of orbitals often changes a share by 10 to 60% of itself, and typically moves a centre by 0.1 eV, or by 0.3 for an early metal's d and 0.7 for a metal's p."}, "notes": ["Our DFT code projects the states on free atoms' orbitals, made orthogonal by Löwdin's method, and our own script averages over energy, so counts and shares are approximate.", "A shell's centre is the mean energy of the middle 80% of its filled states, over all its element's atoms, and its marks are the means around their 10% and 90% points. Its count includes its share of the bonds, so a formally empty shell has one too.", "Energies are from the Fermi level, and states are counted down to −12 eV, or −17 for Nd 5d and B 2p. A shell may have gaps between its marks, so its centre is a mean and needn't be a level. Weight in a distant band can pull a mark far out, and the centre too.", "Densities of states are of both spins, and are converged to about 5%, except beside narrow peaks and in dips. Those at the Fermi level are averaged over about 0.1 eV, so beside a steep edge they take in its tail.", "The rest of the states lies in shells that aren't named, such as most elements' outer s, or in no orbital, as between the atoms. Most metals' empty p shells aren't projected on, so their neighbours' counts and shares take in part of that weight.", "The d shell of Nd is wide enough to take in part of the neighbours' states, so its weight in the filled states and at the Fermi level can be too high.", "The remaining notes are on the crystal's structure and ground state.", "Nd is calculated as trivalent, with its 4f electrons held in the core, so their moment and levels are left out. Its PAW file is pslibrary's, regenerated with an added f projector that was set by agreement with VASP.", "r²SCAN puts the magnetic metals Cr, Fe and Co too low in energy beside many of their compounds, so one that has been made can seem unstable, most of all where that element is among its competing phases.", "r²SCAN can give a metal moments that are too large, or that the real one lacks, and can choose the wrong order."], "caution": "The crystal's structure or ground state is in some doubt; see the notes after the results.", "structure": {"cell": {"a": 5.102, "c": 17.368}, "sites": [["Nd", "1a", 0, 0, 0], ["Nd", "2e", 0, 0, 0.195], ["Nd", "2e", 0, 0, 0.391], ["Co", "2c", "1/3", "2/3", 0], ["Co", "3g", 0.5, 0, 0.5], ["Co", "4h", "1/3", "2/3", 0.3903], ["Co", "6i", 0.5, 0, 0.1119], ["Co", "6i", 0.5, 0, 0.2778], ["B", "4h", "1/3", "2/3", 0.1947]], "relaxed_in": "r²SCAN", "starting_structure": "a measured one from the Crystallography Open Database"}, "values": {"filled_shells": {"Nd 5d": {"electrons_per_atom": 2.5, "centre_eV": -2.83, "lower_mark_eV": -5.8, "upper_mark_eV": -0.7}, "Co 3d": {"electrons_per_atom": 7.8, "centre_eV": -2.44, "lower_mark_eV": -4.4, "upper_mark_eV": -0.7}, "B 2p": {"electrons_per_atom": 2.7, "centre_eV": -3.99, "lower_mark_eV": -6.1, "upper_mark_eV": -1.4}}, "states_at_the_fermi_level_per_eV_per_atom": 0.75, "mean_states_per_eV_per_atom_in_ranges_from_the_fermi_level": {"−1.5 to 0 eV": 1.04, "−0.3 to 0 eV": 0.79, "0 to 0.3 eV": 0.86, "0 to 1.5 eV": 0.86}, "shares_at_the_fermi_level_percent": {"Co 3d": 81, "Nd 5d": 7, "B 2p": 4, "the rest": 8}, "states_at_the_fermi_level_per_eV_per_atom_of_its_element": {"Nd 5d": 0.32, "Co 3d": 0.86, "B 2p": 0.2}}, "ground_state": {"method": "r²SCAN", "program": "our DFT code", "energy_above_hull_meV_per_atom": 70, "magnetic_order_without_4f_moments": "ferromagnetic", "kind_of_order_is_decided_in_this_method": false}, "notes_on_the_results": {"notes": ["Within 1.5 eV of the Fermi level the density of states, per eV and atom and averaged over about 0.1 eV, is highest (1.73) at the lower end of that range. Within 1.5 eV of the Fermi level it is lowest (0.56) at the upper end of that range.", "The remaining notes are on the crystal's structure and ground state.", "The magnetic order is undecided, since no other order was obtained on this structure.", "A distortion to a lower symmetry shifts atoms by up to 0.03 Å, which is averaged out in the structure that is given."]}, "run_times": {"this_property": ["Our DFT code, r²SCAN single point with density of states, with its SCF unconverged (30 atoms, 192 k-points, 900-point k-mesh for the density of states, spin-polarised): 5.0 min on 16 vCPUs (Intel Xeon).", "Our DFT code, r²SCAN single point with density of states (30 atoms, 192 k-points, 900-point k-mesh for the density of states, spin-polarised): 18 min on 32 vCPUs (Intel Xeon).", "Together these used 11 vCPU-hours."]}}